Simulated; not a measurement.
{"formula": "Cs2Ag2ThSe4", "space_group": "C2/m", "property": "band gap", "method": {"name": "HSE06, without phonons or spin–orbit coupling, but for the values that name the coupling", "program": "dft", "known_error": "In our tests on 80 compounds of Cu or Ag, HSE06 missed the measured gap by 0.35 eV on average, and was usually too narrow."}, "notes": ["The change that spin–orbit coupling makes to the gap is from HSE06 made self-consistent with it."], "values": {"band_gap_eV": 1.93, "gap_type": "direct", "valence_top_at": "Γ", "conduction_bottom_at": "Γ", "least_direct_gap_eV": 1.93, "band_gap_with_spin_orbit_eV": 1.9, "least_direct_gap_with_spin_orbit_eV": 1.9}, "structure": {"cell": {"a": 15.749, "b": 4.342, "c": 8.445, "beta": 108.78}, "sites": [["Cs", "4i", 0.1367, 0, 0.5685], ["Ag", "4i", 0.3174, 0, 0.0152], ["Th", "2a", 0, 0, 0], ["Se", "4i", 0.192, 0, 0.1809], ["Se", "4i", 0.4856, 0, 0.2271]], "relaxed_in": "r²SCAN+rVV10", "starting_structure": "a calculated one from the Alexandria database"}, "ground_state": {"method": "r²SCAN+rVV10", "program": "dft", "energy_above_hull_meV_per_atom": 0, "band_gap_eV": 1.53, "band_gap_with_spin_orbit_eV": 1.51, "magnetic_order": "none"}, "run_times": {"this_property": ["HSE06 single point with band energies (9 atoms, 36 k-points, bands at 2 k-points): 43 s on 16 vCPUs (Intel Xeon).", "HSE06 single point (9 atoms, 16 k-points): 12 s on 16 vCPUs (Intel Xeon).", "HSE06+SOC single point (9 atoms, 16 k-points): 1.9 min on 16 vCPUs (Intel Xeon).", "Together these used 45 vCPU-minutes."]}}